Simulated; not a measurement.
{"formula": "Ca3In2(SeO3)6", "space_group": "R-3c", "property": "electric field gradients and quadrupole couplings", "method": {"name": "r²SCAN", "program": "dft", "known_error": "In our tests on 74 crystals, 83 quadrupole couplings of various elements lay typically 10% from the measured ones, and within 25% four times in five, though small ones can be far off."}, "notes": ["The gradients are for atoms at rest. Vzz is the tensor's principal value of largest size. A coupling is the size of eQVzz/h, for the isotope's tabulated quadrupole moment Q (Stone, IAEA, INDC(NDS)-0833, 2021). A site's number counts its element's sites in the structure's order.", "Spin–orbit coupling is left out, which can move the gradients at and beside In. In our tests it moved some heavy elements' by next to nothing, and Bi's in Bi₂Se₃ by over half.", "The remaining notes are on the crystal's structure and ground state.", "The gap in r²SCAN is typically 20 to 30% too narrow, by our tests."], "structure": {"cell": {"a": 8.615, "c": 40.821}, "sites": [["Ca", "18e", 0.4118, 0, 0.25], ["In", "6a", 0, 0, 0.25], ["In", "6b", 0, 0, 0], ["Se", "36f", 0.016, 0.3031, 0.8019], ["O", "36f", 0.0664, 0.2351, 0.3931], ["O", "36f", 0.0747, 0.2233, 0.0324], ["O", "36f", 0.1018, 0.2302, 0.2175]], "relaxed_in": "r²SCAN", "starting_structure": "a guess, made by putting other elements into another crystal's structure, and relaxing or resizing it with learned potentials"}, "values": {"sites": {"Ca": {"Vzz_1e21_V_per_m2": 1.41, "asymmetry": 0.22, "isotope": "43Ca", "quadrupole_coupling_size_MHz": 1.39, "highest_NQR_line_MHz": 0.296}, "In1": {"Vzz_1e21_V_per_m2": -4.77, "asymmetry": 0.0, "Vzz_axis": "along c", "isotope": "115In", "quadrupole_coupling_size_MHz": 89.1, "highest_NQR_line_MHz": 14.9}, "In2": {"Vzz_1e21_V_per_m2": -2.23, "asymmetry": 0.0, "Vzz_axis": "along c", "isotope": "115In", "quadrupole_coupling_size_MHz": 41.6, "highest_NQR_line_MHz": 6.94}, "Se": {"Vzz_1e21_V_per_m2": -36.3, "asymmetry": 0.14}, "O1": {"Vzz_1e21_V_per_m2": 14.5, "asymmetry": 0.12, "isotope": "17O", "quadrupole_coupling_size_MHz": 8.96, "highest_NQR_line_MHz": 2.68}, "O2": {"Vzz_1e21_V_per_m2": 13.0, "asymmetry": 0.38, "isotope": "17O", "quadrupole_coupling_size_MHz": 8.08, "highest_NQR_line_MHz": 2.36}, "O3": {"Vzz_1e21_V_per_m2": 13.2, "asymmetry": 0.58, "isotope": "17O", "quadrupole_coupling_size_MHz": 8.17, "highest_NQR_line_MHz": 2.32}}}, "ground_state": {"method": "r²SCAN", "program": "dft", "energy_above_hull_meV_per_atom": 0, "magnetic_order": "none"}, "notes_on_the_results": {"notes": ["By Löwdin's projections, In1's p orbital along the axis of Vzz holds 0.42 electrons, and the two across it 0.40 each on average; In2's p orbital along the axis of Vzz holds 0.40 electrons, and the two across it 0.40 each on average. These counts move charge from anions to cations, so they compare only between sites with like neighbours, and to about 0.03 electron. In our tests an imbalance of under 0.2 electron followed the gradient poorly."]}, "run_times": {"this_property": ["r²SCAN single point with electric field gradients (58 atoms, 49 k-points): 16 s on 16 vCPUs (AMD EPYC).", "r²SCAN single point (58 atoms, 49 k-points): 30 s on 16 vCPUs (AMD EPYC).", "Together these used 12 vCPU-minutes."]}}